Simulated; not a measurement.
{"formula": "Cu(AsF6)2", "space_group": "P-1", "property": "lattice thermal conductivity", "of": {"temperature_K": 300}, "method": {"name": "the phonons' Boltzmann equation with three-phonon, four-phonon and isotope scattering but none by spins, and wave-like tunnelling between branches, on forces from r²SCAN+rVV10", "program": "The DFT code, phono3py 4.13 and FourPhonon 1.3, with our own scripts for the force constants", "known_error": "In our test of r²SCAN+rVV10 near 300 K on 14 crystals of layers or chains, and none of molecules, it was typically a factor of 1.4 from the measured value, and mostly too high. None of those was a metal or a magnet, or held hydrogen."}, "notes": ["The crystal is taken as perfectly ordered, and any mixing of its elements on one kind of site, as in a solid solution, would usually lower the conductivity, and greatly if their masses differ widely.", "The conductivity is a mean over directions, for the perfect lattice as it is at 0 K, whether or not that survives to this temperature.", "The force constants were fitted to the forces in 70 randomly displaced supercells, with Born charges found by perturbation theory with PBEsol+U, on the crystal as relaxed in that, with a U of 7 eV on Cu.", "The forces are those of the antiferromagnetic state that was calculated, at 0 K. Heat that the spins carry is left out, and so is their scattering of phonons. That scattering would lower the lattice's part, above all where the spins are disordered. In our test at 300 K, MnF₂, MnO and MnTe, and NiO and Fe₂O₃ with a U, came out at 0.7 to 1.4 times their measured conductivities, but Cr₂O₃ at 3.4 times.", "The strongest bonds set the cubic forces' share, which says little of a loosely held atom.", "The carriers' medians are weighted by the heat that each mode carries, and that of the free path needn't be the product of the other two. These medians follow whichever modes still carry the heat, so more scattering can raise them.", "Branches are counted from the lowest at each wavevector.", "The phonons' mesh has 495 wavevectors, and a listed mode's share of the heat is that of all its equivalent wavevectors together. The modes nearest Γ also stand for the longer waves that the mesh misses, so their shares, and those of the lowest frequencies, depend on the mesh. The four-phonon rates are sampled at random, so the lifetime and share of a mode that is scattered mostly that way can be far off.", "Tunnelling between branches is in the conductivity, and is left out of the shares of the heat and of the medians.", "An element's sites are numbered in the order in which the structure lists them.", "The heat capacity and the diffusivity too are the vibrations' alone.", "Wavevectors q are in the reciprocal axes of the conventional cell.", "The remaining notes are on the crystal's structure and ground state.", "Without a U, the gap in r²SCAN+rVV10 of a compound with moments on an open d shell can be several times too narrow.", "r²SCAN+rVV10 can choose the wrong magnetic order, or give one to a crystal that really has none."], "caution": "Some of these results are doubtful; see the notes after them.", "structure": {"cell": {"a": 4.837, "b": 5.073, "c": 8.265, "alpha": 75.58, "beta": 88.39, "gamma": 64.06}, "sites": [["Cu", "1a", 0, 0, 0], ["As", "2i", 0.2326, 0.5075, 0.7368], ["F", "2i", 0.1552, 0.2781, 0.2749], ["F", "2i", 0.1993, 0.2597, 0.936], ["F", "2i", 0.2078, 0.2653, 0.6361], ["F", "2i", 0.2708, 0.7271, 0.8732], ["F", "2i", 0.2893, 0.7388, 0.5685], ["F", "2i", 0.3711, 0.7151, 0.2111]], "relaxed_in": "r²SCAN+rVV10", "starting_structure": "a guess, made by putting other elements into another crystal's structure, and relaxing or resizing it with learned potentials"}, "values": {"conductivity_W_per_m_K": 1.5, "conductivity_by_axis_W_per_m_K": {"a": null, "b": 2.5, "c": null}, "principal_conductivities_W_per_m_K": [null, null, 2.5], "isotopically_pure_conductivity_W_per_m_K": 1.5, "conductivity_in_100_nm_grains_W_per_m_K": 1.4, "frequency_below_which_heat_is_carried_in_100_nm_grains_cm-1": {"50%": 53, "90%": 315}, "percent_of_heat_by_the_lowest_three_branches_in_100_nm_grains": 72, "lattice_thermal_diffusivity_mm2_per_s": 0.56, "isochoric_heat_capacity_MJ_per_m3_K": 2.74, "heat_carriers": {"median_free_path_nm": 8.1, "median_speed_km_per_s": 1.9, "median_lifetime_ps": 3.8, "percent_of_heat_capacity_that_carries_half_the_heat": 1.4}, "frequency_below_which_heat_is_carried_cm-1": {"50%": 49, "90%": 253}, "percent_of_heat_by_frequency_cm-1": {"0 to 50": 52, "50 to 100": 31, "100 to 150": 4, "150 to 200": 1, "200 to 250": 2, "250 to 300": 1, "300 to 350": 2, "350 to 400": 2, "over 400": 5}, "percent_of_heat_by_branch": {"1": 23, "2": 25, "3": 27, "4": 3, "5": 3, "6": 2, "7 to 45": 17}, "modes_that_carry_the_most_heat": [{"branch": 3, "at": "q = (1/11, 1/9, 0)", "equivalent_wavevectors": 2, "frequency_cm-1": 33, "speed_km_per_s": 4.2, "lifetime_ps": 11, "percent_of_heat": 2.7}, {"branch": 3, "at": "q = (0, 1/9, 0)", "equivalent_wavevectors": 2, "frequency_cm-1": 38, "speed_km_per_s": 4.5, "lifetime_ps": 9.6, "percent_of_heat": 2.6}, {"branch": 1, "at": "q = (1/11, 0, 0)", "equivalent_wavevectors": 2, "frequency_cm-1": 13, "speed_km_per_s": 2.8, "lifetime_ps": 25, "percent_of_heat": 2.2}, {"branch": 3, "at": "q = (1/11, 1/9, 1/5)", "equivalent_wavevectors": 2, "frequency_cm-1": 35, "speed_km_per_s": 3.9, "lifetime_ps": 8.2, "percent_of_heat": 1.7}, {"branch": 3, "at": "q = (0, 1/9, 1/5)", "equivalent_wavevectors": 2, "frequency_cm-1": 41, "speed_km_per_s": 4.2, "lifetime_ps": 5.9, "percent_of_heat": 1.5}, {"branch": 3, "at": "q = (1/11, 0, 0)", "equivalent_wavevectors": 2, "frequency_cm-1": 22, "speed_km_per_s": 3.1, "lifetime_ps": 13, "percent_of_heat": 1.5}, {"branch": 2, "at": "q = (1/11, 1/9, 0)", "equivalent_wavevectors": 2, "frequency_cm-1": 19, "speed_km_per_s": 2.4, "lifetime_ps": 16, "percent_of_heat": 1.2}, {"branch": 1, "at": "q = (1/11, 1/9, 0)", "equivalent_wavevectors": 2, "frequency_cm-1": 15, "speed_km_per_s": 1.9, "lifetime_ps": 20, "percent_of_heat": 1.0}], "heat_capacity_weighted_anharmonic_linewidth_percent_of_frequency": 3.2, "cubic_forces_at_classical_thermal_displacements_percent_of_harmonic": 15, "four_phonon_percent_of_heat_carrying_phonons_scattering": 20, "tunnelling_percent_of_conductivity": 17}, "ground_state": {"method": "r²SCAN+rVV10", "program": "dft", "energy_above_hull_meV_per_atom": 0, "magnetic_order": "antiferromagnetic"}, "notes_on_the_results": {"notes": ["The direction of the lowest principal value lies 10° from the normal to a and b.", "The lowest value by direction isn't settled, since much of it is tunnelling between modes, which this method overestimates across weakly bound layers or chains. So only the highest counts as a value.", "The conductivity would be 29% higher without four-phonon scattering, and 1% lower in the relaxation-time approximation.", "Our own correction for the longest sound waves, which phono3py's mesh samples poorly, gives 10% of the conductivity.", "The grains' walls are taken to scatter every phonon. The conductivity in grains includes 0.25 W/(m K) of tunnelling, which was calculated again with the walls' scattering added to the modes' widths.", "Tunnelling isn't calculated again for the mean values without four-phonon scattering and with one isotope of each element, but is held at 0.25 W/(m K).", "By the fitted force constants, the lowest optical mode at Γ is 75 cm⁻¹, moving the atoms mostly along b, with 68% of its kinetic energy on F (19% on F1 and 14% on F3) and 32% on As; and the lowest mode of the waves that double the cell, at q = (0, 0, 1/2), is 26 cm⁻¹, moving the atoms mostly along b, with 51% of its kinetic energy on F (10% on F2), 33% on As and 17% on Cu. Under 40 cm⁻¹ the fit can be off by tens of cm⁻¹, and can hide a weak instability. A mode can be low because its atoms are heavy, so these shares needn't show which atom is held most loosely.", "A separate calculation of its harmonic spectrum, by frozen waves, found no imaginary mode at its own wavevectors."]}, "run_times": {"this_property": ["Drawing of randomly displaced supercells: 5 s on 4 vCPUs (AMD EPYC).", "r²SCAN+rVV10 single point, 74 runs (spin-polarised): from 28 s (90 atoms, 8 k-points) to 5.0 min (150 atoms, 9 k-points) on 16 vCPUs (AMD EPYC), summing to 77 min.", "PBEsol+U single point, 2 runs (30 atoms, 36 k-points, spin-polarised): 10 to 12 s each on 16 vCPUs (AMD EPYC).", "PBEsol+U search for the lowest filling of the orbitals (30 atoms, 8 k-points, spin-polarised, light settings): 83 s on 4 vCPUs (AMD EPYC).", "PBEsol+U relaxation, 3 runs (30 atoms, spin-polarised): from 17 s (24 k-points, 2 steps) to 61 s (36 k-points, 21 steps) on 16 vCPUs (AMD EPYC), summing to 1.9 min.", "PBEsol+U single point with band energies, 2 runs (30 atoms, 112 k-points, spin-polarised): 35 s (bands at 29 k-points) and 42 s (bands at 68 k-points) on 16 vCPUs (AMD EPYC).", "PBEsol+U DFPT permittivity and Born charges with their ground state (30 atoms, 40 k-points, further k-points of its own for the field's response, spin-polarised): 77 s on 16 vCPUs (AMD EPYC).", "phono3py and FourPhonon, phonon Boltzmann transport with three-phonon scattering and randomly sampled four-phonon processes, after a fit of force constants to given forces (15 atoms, 495 three-phonon q-points): 6.9 min on 16 vCPUs (Intel Xeon).", "Together these used 24 vCPU-hours."]}}